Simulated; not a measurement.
{"formula": "In2Ga", "space_group": "I4/mcm", "property": "electric field gradients and quadrupole couplings", "method": {"name": "r²SCAN", "program": "dft", "known_error": "In our tests on 74 crystals, 83 quadrupole couplings of various elements lay typically 10% from the measured ones, and within 25% four times in five, though small ones can be far off."}, "notes": ["The gradients are for atoms at rest. Vzz is the tensor's principal value of largest size. A coupling is the size of eQVzz/h, for the isotope's tabulated quadrupole moment Q (Stone, IAEA, INDC(NDS)-0833, 2021).", "Spin–orbit coupling is left out, which can move the gradients at and beside In. In our tests it moved some heavy elements' by next to nothing, and Bi's in Bi₂Se₃ by over half."], "caution": "Some of these results are doubtful; see the notes after them.", "structure": {"cell": {"a": 7.127, "c": 5.623}, "sites": [["In", "8h", 0.154, 0.654, 0], ["Ga", "4a", 0, 0, 0.25]], "relaxed_in": "r²SCAN", "starting_structure": "a calculated one from the Alexandria database"}, "values": {"sites": {"In": {"Vzz_1e21_V_per_m2": 1.37, "asymmetry": 0.08, "isotope": "115In", "quadrupole_coupling_size_MHz": 25.6, "highest_NQR_line_MHz": 4.27}, "Ga": {"Vzz_1e21_V_per_m2": -0.45, "asymmetry": 0.0, "Vzz_axis": "along c (towards a neighbouring Ga)", "isotope": "69Ga", "quadrupole_coupling_size_MHz": 1.88, "highest_NQR_line_MHz": 0.938}}}, "ground_state": {"method": "r²SCAN", "program": "dft", "energy_above_hull_meV_per_atom": 41, "magnetic_order": "none"}, "notes_on_the_results": {"notes": ["At Ga, a coarser mesh of k-points changes the gradient by 13%.", "By Löwdin's projections, Ga's p orbital along the axis of Vzz holds 0.65 electrons, and the two across it 0.68 each on average. These counts move charge from anions to cations, so they compare only between sites with like neighbours, and to about 0.03 electron. In our tests an imbalance of under 0.2 electron followed the gradient poorly.", "At In, a coarser mesh of k-points may change the gradient by up to a quarter, or by 0.04 × 10²¹ V/m² where it is small."]}, "run_times": {"this_property": ["r²SCAN single point with electric field gradients (6 atoms, 2,560 k-points): 8 s on 16 vCPUs (AMD EPYC).", "r²SCAN single point with electric field gradients (6 atoms, 1,372 k-points): 15 s on 4 vCPUs (AMD EPYC).", "r²SCAN single point (6 atoms, 9×9×9 k-mesh): 14 s on 4 vCPUs (AMD EPYC).", "Together these used 4.1 vCPU-minutes."]}}